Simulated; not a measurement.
{"material": "amorphous SiO₂/largely crystalline HfO₂ with an oxide layer of 50% B and 50% Ba, at 10.9×10¹⁴ cations/cm²", "family": "thinner and thicker dipole layers between amorphous silica and largely crystalline hafnia", "design": {"dopant": "B", "codopant": "Ba", "share": 50, "cations": 12}, "added_cations_1e14_per_cm2": {"B": 5.44, "Ba": 5.44}, "method": "Learned potentials made this structure. NEP89 quenched the two films, and PET-MAD relaxed them, and then, with every mass set to 25 u, melted the middle of the stack at 5000 K, held it at 3200 K for 4.5 ps, cooled it to 1400 K in 9 ps and then to 100 K, and relaxed it. r²SCAN at 500 eV (PAW, Γ point, dipole correction) then relaxed it for up to 12 steps, towards 0.12 eV/Å. Atoms tagged 0 stayed where the potentials put them, and those tagged 2 moved as one body. The undoped stacks' and crystalline oxides' values were calculated beforehand in the DFT code, with the same PAW files. A threshold shift is the vacuum step of a blank, which is the same stack with a layer of HfO₂, less this stack's. The blank's layer has as many cations as this one. What HSE06 adds to the blank is taken from a blank with eight. No cell was tested for whether bonds still join the silica to the hafnia.", "check_against_measurements": "At this dose the method failed its check. With La, Al and Y, mean shifts from the blank were 0.37 V off, where predicting no shift gives 0.29, though the three came out in the measured order. From the stack with no layer, which wasn't the check's zero, they were 0.20 V off. The measured values were interpolated or scaled from other doses, and the other elements and quantities are unchecked at this one. No measured shift was compared for B. No measured shift was compared for Ba.", "limits": "There is no silicon channel, gate metal or fixed charge, and the layer was put at the interface by hand. The potentials have no explicit long-range electrostatics. PET-MAD's energies favour large dipoles more than r²SCAN's do, so it probably exaggerates differences between layers. The slab's free faces can set its gap. The melt's height is fixed by an assumed volume for each oxide, which the added thickness mostly repeats.", "note": "This is one small glass. Its step scatters from glass to glass by 0.6 to 1.2 V, depending on the layer, so only the mean of many is a prediction. A state's shares are as the DFT code divides it among the atoms, and another division would give other shares.", "zero_of_the_shifts": "The blank only adds HfO₂ to HfO₂, which should shift nothing, yet its vacuum step lies 0.41 ± 0.05 V from that of the stack with no layer, for an unknown cause. So the zero of these shifts is unsure by about that much, and those from the blank were mostly more negative than the measured ones.", "threshold_shift_of_all_cells_V": {"mean": -1.171, "standard_error": 0.091, "cells": 126, "mean_from_the_stack_with_no_layer": -0.758}, "r2SCAN": {"vacuum_step_hafnia_less_silica_eV": -0.513, "slab_gap_eV": 4.267, "highest_filled_state_shares": {"O": 0.95, "Si": 0.0, "Hf": 0.05, "Ba": 0.0, "B": 0.0}, "lowest_empty_state_shares": {"O": 0.39, "Si": 0.0, "Hf": 0.61, "Ba": 0.0, "B": 0.0}, "threshold_shift_V": -0.572, "largest_force_left_eV_per_angstrom": 1.057, "dopants": {"B": {"effective_coordination_number": 2.94, "oxygen_bond_angstrom": 1.373, "share_of_its_oxygens_on_Si": 0.18, "share_of_its_oxygens_on_Hf": 0.59}, "Ba": {"effective_coordination_number": 5.6, "oxygen_bond_angstrom": 2.728, "share_of_its_oxygens_on_Si": 0.31, "share_of_its_oxygens_on_Hf": 0.59}}, "Si_O_Si_bridges": 45, "oxygens_on_one_Si": 6, "O_O_bonds": 0}, "structure_from_the_learned_potentials": {"cell_angstrom": [10.5, 10.5, 31.0], "elements": "O O O Si O O Si O O Si Si Si O O Si Si O Si O Si O Si Si Si O O Si O Si O O O Si Si O O Si O O Si O O Si O O O O O O O O O O Si O Si Si O O Si O O O O O O O O Si O O O O O O O Hf Hf Hf Hf Hf Hf O Hf O Hf O O O O Hf O Hf O O O Hf O O Hf O O O O O O Hf Hf O O O O Hf Hf O O O O O O O O O O Hf O O O O O Hf Hf Hf Hf O Hf O Hf O O O O O Hf O O O O Ba Ba O Ba O Ba B O O O O B B Ba B Ba O B O O O B O", "tags": "100100001000001110111101111100100010100001000010111100110001100001110101211222212111111212221122221122111111212121212111212221212211222212121221111111111111111111111111111", "positions_angstrom": [[0.132, 7.379, 14.723], [1.394, 6.51, 7.721], [8.62, 4.161, 5.464], [0.728, 6.149, 11.112], [8.257, 10.079, 9.003], [5.277, 7.773, 5.935], [3.845, 8.242, 6.503], [9.301, 0.424, 6.902], [4.93, 8.297, 10.45], [4.896, 7.31, 9.214], [1.675, 0.043, 9.089], [8.517, 4.153, 8.592], [9.757, 8.275, 7.635], [2.667, 0.768, 8.052], [8.297, 10.142, 10.672], [7.01, 2.44, 11.4], [5.893, 2.329, 12.604], [6.628, 7.547, 6.789], [4.467, 5.888, 9.864], [3.56, 0.885, 11.156], [3.979, 1.995, 10.081], [5.604, 9.087, 11.658], [4.367, 3.67, 6.506], [4.109, 7.409, 13.673], [7.768, 1.054, 11.24], [10.193, 5.021, 11.674], [8.543, 4.995, 11.536], [1.084, 7.186, 12.265], [2.022, 5.938, 6.338], [6.277, 7.185, 8.356], [9.734, 9.906, 11.402], [3.202, 4.806, 6.372], [3.911, 0.792, 7.041], [8.727, 9.536, 7.553], [6.404, 2.773, 9.939], [3.847, 7.892, 8.107], [1.107, 8.029, 13.642], [3.892, 2.138, 6.083], [4.679, 3.568, 8.096], [0.535, 7.675, 8.441], [0.061, 2.708, 6.632], [8.079, 3.478, 12.019], [7.195, 4.681, 6.134], [7.486, 8.92, 6.721], [1.434, 8.998, 8.685], [0.747, 5.16, 5.621], [0.723, 9.561, 13.265], [3.81, 9.864, 6.261], [0.125, 6.982, 9.858], [7.199, 9.137, 11.382], [5.287, 8.438, 13.126], [2.836, 2.768, 18.206], [7.202, 4.192, 7.672], [10.064, 4.243, 6.283], [7.836, 6.104, 12.376], [3.648, 5.454, 11.19], [5.148, 2.332, 9.024], [7.341, 6.294, 6.073], [0.371, 0.977, 8.888], [4.38, 2.897, 12.894], [2.276, 0.083, 10.6], [2.702, 7.331, 5.749], [9.688, 4.899, 7.734], [8.979, 2.593, 8.708], [5.714, 4.137, 5.656], [2.089, 5.321, 10.773], [3.211, 1.758, 12.484], [8.255, 4.96, 9.937], [9.943, 1.676, 7.756], [3.804, 6.493, 12.4], [5.21, 1.019, 8.037], [4.849, 0.009, 11.563], [9.938, 0.93, 25.536], [8.144, 6.16, 20.513], [9.741, 9.832, 21.852], [1.189, 3.323, 23.521], [2.942, 4.741, 24.002], [1.189, 2.078, 25.108], [8.195, 7.323, 25.112], [1.148, 9.287, 21.328], [6.441, 4.742, 24.001], [8.14, 3.946, 21.048], [2.989, 4.766, 21.899], [8.21, 0.854, 21.25], [1.348, 10.464, 19.759], [1.44, 0.05, 17.828], [7.756, 9.453, 15.705], [8.2, 8.572, 23.529], [6.384, 4.63, 21.892], [1.191, 5.851, 23.721], [9.942, 9.987, 24.014], [1.192, 8.572, 23.528], [1.214, 5.71, 21.265], [9.988, 4.874, 21.85], [9.945, 8.619, 25.491], [2.94, 8.621, 25.484], [8.19, 2.076, 25.106], [2.938, 3.373, 25.477], [3.044, 9.695, 17.215], [7.153, 6.628, 18.737], [9.939, 3.372, 25.482], [4.69, 0.602, 23.718], [3.336, 7.269, 21.321], [10.455, 9.316, 17.496], [6.624, 9.862, 21.84], [7.363, 4.601, 18.742], [4.709, 8.754, 21.331], [4.449, 8.506, 18.085], [4.692, 5.855, 23.713], [9.367, 2.357, 21.328], [6.438, 3.372, 25.472], [6.156, 7.293, 21.924], [2.938, 9.989, 24.011], [3.127, 4.983, 18.299], [2.945, 6.178, 25.53], [4.475, 4.566, 19.679], [8.192, 0.599, 23.722], [1.204, 1.792, 16.752], [8.678, 2.792, 18.572], [5.896, 0.403, 15.347], [2.94, 0.932, 25.533], [0.519, 7.528, 20.806], [1.188, 0.6, 23.723], [4.688, 3.329, 23.518], [6.44, 9.99, 24.01], [8.468, 7.316, 17.395], [6.442, 6.179, 25.529], [3.025, 9.929, 21.934], [8.196, 3.323, 23.52], [8.193, 5.852, 23.718], [8.453, 9.382, 17.742], [4.748, 5.757, 21.261], [4.689, 2.078, 25.102], [4.693, 7.325, 25.108], [9.941, 6.177, 25.534], [9.942, 4.738, 24.006], [10.149, 1.126, 13.117], [1.192, 7.324, 25.113], [4.435, 9.731, 19.638], [6.443, 8.621, 25.482], [7.821, 8.533, 19.585], [4.691, 8.577, 23.526], [6.438, 0.932, 25.531], [7.955, 7.906, 21.502], [4.438, 4.986, 16.657], [1.451, 5.157, 19.428], [2.702, 8.059, 14.142], [1.633, 4.173, 16.755], [1.352, 2.849, 14.15], [7.891, 7.146, 14.569], [4.203, 4.082, 11.805], [4.235, 2.132, 21.118], [8.694, 0.928, 17.046], [0.546, 6.771, 17.178], [8.71, 1.458, 18.276], [5.359, 7.231, 19.601], [6.852, 2.231, 20.858], [7.446, 3.49, 16.576], [4.813, 6.605, 14.894], [10.36, 10.407, 12.59], [7.809, 3.651, 17.839], [8.064, 1.586, 14.59], [4.968, 6.139, 16.218], [4.996, 2.402, 16.635], [8.668, 0.489, 19.27], [6.518, 9.984, 16.076], [6.176, 9.617, 17.394], [3.992, 3.203, 14.388], [3.083, 6.982, 17.974], [1.835, 2.923, 17.265], [5.767, 6.937, 17.015]]}, "structure_after_r2SCAN": {"cell_angstrom": [10.5, 10.5, 31.0], "elements": "O O O Si O O Si O O Si Si Si O O Si Si O Si O Si O Si Si Si O O Si O Si O O O Si Si O O Si O O Si O O Si O O O O O O O O O O Si O Si Si O O Si O O O O O O O O Si O O O O O O O Hf Hf Hf Hf Hf Hf O Hf O Hf O O O O Hf O Hf O O O Hf O O Hf O O O O O O Hf Hf O O O O Hf Hf O O O O O O O O O O Hf O O O O O Hf Hf Hf Hf O Hf O Hf O O O O O Hf O O O O Ba Ba O Ba O Ba B O O O O B B Ba B Ba O B O O O B O", "tags": "100100001000001110111101111100100010100001000010111100110001100001110101211222212111111212221122221122111111212121212111212221212211222212121221111111111111111111111111111", "positions_angstrom": [[0.073, 7.708, 14.579], [1.394, 6.51, 7.721], [8.62, 4.161, 5.464], [0.701, 6.224, 11.113], [8.257, 10.079, 9.003], [5.277, 7.773, 5.935], [3.845, 8.242, 6.503], [9.301, 0.424, 6.902], [4.962, 8.313, 10.43], [4.896, 7.31, 9.214], [1.675, 0.043, 9.089], [8.517, 4.153, 8.592], [9.757, 8.275, 7.635], [2.667, 0.768, 8.052], [8.304, 10.179, 10.659], [7.021, 2.489, 11.343], [5.906, 2.445, 12.533], [6.628, 7.547, 6.789], [4.42, 5.899, 9.839], [3.569, 0.916, 11.162], [3.977, 2.022, 10.074], [5.627, 9.129, 11.63], [4.367, 3.67, 6.506], [4.08, 7.49, 13.614], [7.766, 1.09, 11.236], [10.163, 5.126, 11.726], [8.512, 5.064, 11.531], [1.106, 7.32, 12.181], [2.022, 5.938, 6.338], [6.277, 7.185, 8.356], [9.76, 9.979, 11.334], [3.202, 4.806, 6.372], [3.911, 0.792, 7.041], [8.727, 9.536, 7.553], [6.432, 2.79, 9.878], [3.847, 7.892, 8.107], [1.119, 8.244, 13.512], [3.892, 2.138, 6.083], [4.679, 3.568, 8.096], [0.535, 7.675, 8.441], [0.061, 2.708, 6.632], [8.109, 3.516, 11.954], [7.195, 4.681, 6.134], [7.486, 8.92, 6.721], [1.434, 8.998, 8.685], [0.747, 5.16, 5.621], [0.862, 9.781, 13.084], [3.81, 9.864, 6.261], [0.082, 6.992, 9.837], [7.222, 9.172, 11.368], [5.278, 8.499, 13.089], [2.558, 3.153, 17.843], [7.202, 4.192, 7.672], [10.064, 4.243, 6.283], [7.763, 6.128, 12.381], [3.607, 5.487, 11.175], [5.148, 2.332, 9.024], [7.341, 6.294, 6.073], [0.371, 0.977, 8.888], [4.392, 2.958, 12.89], [2.288, 0.111, 10.594], [2.702, 7.331, 5.749], [9.688, 4.899, 7.734], [8.979, 2.593, 8.708], [5.714, 4.137, 5.656], [2.034, 5.342, 10.789], [3.256, 1.784, 12.496], [8.273, 5.0, 9.92], [9.943, 1.676, 7.756], [3.764, 6.552, 12.356], [5.21, 1.019, 8.037], [4.883, 0.052, 11.502], [9.592, 1.986, 25.352], [7.849, 7.086, 20.492], [9.405, 10.769, 21.638], [0.843, 4.379, 23.336], [2.596, 5.796, 23.817], [0.843, 3.133, 24.924], [7.849, 8.378, 24.927], [0.805, 10.195, 21.137], [6.095, 5.797, 23.816], [7.84, 4.895, 20.969], [2.639, 5.843, 21.718], [7.91, 1.794, 21.0], [1.071, 11.26, 19.528], [1.303, 0.904, 17.606], [7.673, 9.943, 15.427], [7.854, 9.627, 23.344], [6.017, 5.62, 21.703], [0.845, 6.906, 23.537], [9.596, 11.042, 23.83], [0.846, 9.628, 23.344], [0.884, 6.567, 20.976], [9.686, 5.799, 21.672], [9.599, 9.674, 25.306], [2.594, 9.676, 25.3], [7.844, 3.131, 24.922], [2.593, 4.429, 25.292], [2.655, 10.088, 17.119], [7.089, 7.304, 18.554], [9.594, 4.427, 25.297], [4.344, 1.658, 23.533], [3.124, 8.318, 20.926], [10.169, 10.371, 17.221], [6.26, 10.933, 21.649], [7.604, 5.342, 18.759], [4.342, 9.864, 21.18], [4.284, 9.051, 17.848], [4.346, 6.91, 23.529], [9.059, 3.282, 21.187], [6.092, 4.428, 25.288], [5.751, 8.347, 21.6], [2.592, 11.044, 23.826], [2.894, 5.468, 18.032], [2.599, 7.234, 25.345], [4.069, 5.245, 19.597], [7.846, 1.654, 23.538], [0.959, 2.457, 16.217], [8.702, 3.442, 18.205], [5.787, 0.838, 14.934], [2.594, 1.988, 25.348], [0.265, 8.425, 20.565], [0.842, 1.656, 23.539], [4.342, 4.384, 23.333], [6.094, 11.045, 23.825], [8.479, 8.056, 17.312], [6.096, 7.234, 25.344], [2.673, 10.982, 21.726], [7.85, 4.379, 23.336], [7.847, 6.907, 23.533], [8.203, 10.079, 17.542], [4.433, 6.724, 20.944], [4.343, 3.134, 24.918], [4.347, 8.38, 24.923], [9.595, 7.232, 25.349], [9.596, 5.794, 23.821], [10.26, 1.342, 12.864], [0.846, 8.379, 24.928], [4.374, 10.378, 19.308], [6.097, 9.676, 25.297], [7.506, 9.324, 19.348], [4.345, 9.632, 23.341], [6.092, 1.987, 25.346], [7.587, 8.863, 21.304], [4.509, 5.245, 16.719], [1.209, 5.974, 19.156], [2.695, 8.205, 14.051], [1.528, 4.81, 16.46], [1.313, 3.305, 13.72], [7.832, 7.334, 14.626], [4.134, 4.104, 11.764], [4.02, 3.123, 21.062], [7.817, 1.656, 16.915], [0.631, 7.829, 17.065], [8.296, 2.173, 18.049], [5.222, 7.696, 19.206], [6.582, 3.199, 20.569], [7.521, 4.608, 16.422], [4.73, 6.663, 14.819], [10.455, 10.583, 12.432], [7.931, 4.497, 17.669], [8.174, 1.804, 14.327], [5.022, 6.365, 16.163], [5.176, 2.772, 16.592], [8.386, 1.256, 19.08], [6.366, 10.401, 15.668], [5.892, 9.981, 16.94], [3.995, 3.383, 14.346], [3.11, 7.39, 17.574], [1.643, 3.51, 16.834], [5.902, 7.217, 16.76]]}, "run_times": ["melt and quench of 2 cells with the learned potential PET-MAD, 64 runs (171 atoms): 2,115 to 7,243 s each on 4 vCPUs (AMD EPYC, Intel Xeon).", "r²SCAN relaxation, 126 runs (171 atoms): 145 to 894 s each on 16 vCPUs (AMD EPYC, Intel Xeon).", "HSE06 single point, 4 runs (171 atoms): 556 to 896 s each on 16 vCPUs (AMD EPYC, Intel Xeon)."]}